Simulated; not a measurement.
{"formula": "KLuS2", "space_group": "R-3m", "property": "Seebeck coefficient against doping and temperature", "of": {"carriers": "holes"}, "method": {"name": "Boltzmann equation at a constant relaxation time, on HSE06's bands with spin–orbit coupling, as our own script fitted them to its levels and r²SCAN's", "program": "The DFT code and BoltzTraP2 26.3.1", "known_error": "In our only tests with gaps over 1 eV in r²SCAN, on three oxides and TiCoSb, whose gaps reach 2.2 eV, it fell short of all 14 measured coefficients, typically by a third."}, "notes": ["BoltzTraP2 interpolated the bands from 250 k-points that symmetry leaves distinct, and misses further points near the edges by about 1 meV.", "Each mass is that of one parabolic band with as many holes and the same conductivity or Seebeck coefficient.", "While one sign of carrier conducts, the coefficient depends on how the relaxation time changes with energy, and not on its length. The second set of values has scattering in proportion to the density of states, which in doped crystals missed measurements by more, nearly always falling short, and sometimes had the wrong sign.", "Doping only moves the Fermi level in the static crystal's bands, which is crude at 10²¹ per cm³. Phonon drag and polarons are left out, and whether the crystal can be so doped or so heated isn't calculated.", "The remaining notes are on the crystal's structure and ground state.", "The gap in r²SCAN is typically 20 to 30% too narrow, by our tests."], "caution": "Some of these results are doubtful; see the notes after them.", "values": {"net_doping_per_cm3": [1e+18, 1e+19, 1e+20, 1e+21], "seebeck_coefficient_microvolt_per_K": {"300 K": [479, 288, 137, 45], "600 K": [609, 413, 230, 87], "900 K": [681, 483, 291, 129]}, "seebeck_coefficient_with_scattering_by_density_of_states_microvolt_per_K": {"300 K": [394, 203, 61, 20], "600 K": [512, 316, 142, 33], "900 K": [585, 388, 200, 55]}, "seebeck_coefficient_by_axis_microvolt_per_K": {"a": {"300 K": [480, 289, 139, 45], "600 K": [611, 414, 231, 84], "900 K": [680, 482, 290, 125]}, "c": {"300 K": [464, 271, 108, 45], "600 K": [581, 384, 205, 160], "900 K": [699, 502, 319, 212]}}, "conductivity_over_relaxation_time_1e18_per_ohm_m_s": {"300 K": [0.038, 0.37, 3.2, 24], "600 K": [0.03, 0.3, 2.8, 22], "900 K": [0.026, 0.25, 2.5, 20]}, "conductivity_over_relaxation_time_by_axis_1e18_per_ohm_m_s": {"a": {"300 K": [0.054, 0.52, 4.5, 36], "600 K": [0.043, 0.43, 4.0, 32], "900 K": [0.037, 0.36, 3.5, 29]}, "c": {"300 K": [0.0068, 0.066, 0.5, 1.8], "600 K": [0.0044, 0.043, 0.37, 2.4], "900 K": [0.0035, 0.035, 0.34, 3.1]}}, "fermi_level_below_the_valence_band_top_eV": {"300 K": [-0.08, -0.01, 0.07, 0.25], "600 K": [-0.23, -0.11, 0.03, 0.23], "900 K": [-0.41, -0.23, -0.04, 0.2]}, "conductivity_mass_in_electron_masses": {"300 K": [0.74, 0.76, 0.89, 1.2], "600 K": [0.94, 0.94, 1.0, 1.3], "900 K": [1.1, 1.1, 1.1, 1.4]}, "seebeck_mass_in_electron_masses": {"300 K": [0.9, 0.92, 1.2, 1.5], "600 K": [1.2, 1.2, 1.3, 1.5], "900 K": [1.4, 1.4, 1.5, 1.7]}, "highest_power_factor_over_relaxation_time_1e10_W_per_m_K2_s": {"300 K": 7.1, "600 K": 20, "900 K": 34}, "doping_at_that_power_factor_per_cm3": {"300 K": 4e+20, "600 K": 4e+20, "900 K": 8e+20}, "seebeck_coefficient_at_that_power_factor_microvolt_per_K": {"300 K": 85, "600 K": 134, "900 K": 143}, "with_a_coefficient_of_at_least_100_microvolt_per_K": {"highest_power_factor_over_relaxation_time_1e10_W_per_m_K2_s": {"300 K": 6.9}, "doping_at_that_power_factor_per_cm3": {"300 K": 2e+20}, "seebeck_coefficient_at_that_power_factor_microvolt_per_K": {"300 K": 100}}, "gap_of_these_bands_eV": 3.25}, "structure": {"cell": {"a": 3.952, "c": 21.904}, "sites": [["K", "3a", 0, 0, 0], ["Lu", "3b", 0, 0, 0.5], ["S", "6c", 0, 0, 0.2331]], "relaxed_in": "r²SCAN", "starting_structure": "a measured one from the Crystallography Open Database"}, "ground_state": {"method": "r²SCAN", "program": "dft", "energy_above_hull_meV_per_atom": 0, "magnetic_order": "none"}, "notes_on_the_results": {"notes": ["The bands are r²SCAN's, corrected by a fit to HSE06's own levels at 58 k-points. Near the edges the fit misses a point that is left out of it by about 3 meV, on average.", "The bands have a gap of 3.25 eV, against a gap of 2.65 eV in r²SCAN with spin–orbit coupling.", "Within 0.3 eV of their top, the valence bands have maxima at Γ (one valley) and at Γ (one valley, 0.12 eV lower).", "The values without an axis are for grains of all orientations side by side. It can conduct under 5% as well along c as it does at best, so the coefficient there is of little use.", "The highest power factor is sought among the dopings of 10¹⁷ to 10²¹ per cm³ that give the coefficient the carriers' own sign, and leave the Fermi level within 0.5 eV of the gap. At 300 K its coefficient is under 100 μV/K in size, so the carriers' own conduction of heat would leave a poor thermoelectric."]}, "run_times": {"this_property": ["r²SCAN+SOC single point with band energies, 2 runs (4 atoms, 108 k-points): 8 s (bands at 10 k-points) and 16 s (bands at 50 k-points) on 4 vCPUs (AMD EPYC).", "r²SCAN+SOC single point with band energies, 2 runs (4 atoms, 108 k-points): 9 s (bands at 107 k-points) and 11 s (bands at 133 k-points) on 16 vCPUs (AMD EPYC).", "Gaussian-process model of a hybrid's correction to the bands, 3 runs: 1 to 2 s each on 4 vCPUs (AMD EPYC), summing to 4 s.", "HSE06+SOC single point with band energies, 2 runs (4 atoms, 50 k-points, light settings): 32 s (bands at 20 k-points) and 38 s (bands at 28 k-points) on 16 vCPUs (AMD EPYC).", "BoltzTraP2, band interpolation and Boltzmann transport (4 atoms, 4 bands, 250 irreducible k-points): 6 s on 4 vCPUs (AMD EPYC).", "BoltzTraP2, band interpolation and search for valleys (4 atoms, 4 bands, 250 irreducible k-points): 5 s on 4 vCPUs (AMD EPYC).", "Together these used 27 vCPU-minutes."]}}